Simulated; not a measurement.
{"formula": "HfZrNiIr", "space_group": "F-43m", "property": "Bader charges", "method": {"name": "r²SCAN, with Bader's analysis of the density", "program": "our DFT code", "known_error": "In our tests on over 100 crystals, our DFT code's and VASP's mean charges of an element differed by 0.01 e in the median, and by about 0.3 e at most, in perchlorates, where our DFT code's match a calculation with all the electrons."}, "notes": ["A Bader charge is not an oxidation state: in a salt it's usually smaller, and in an alloy it also counts how the atoms share the space.", "Our own script averages the atoms' charges, and gives any maximum of the density on a bond between two like atoms of a non-metal or metalloid to those atoms.", "Electrons between the atoms, as in an electride, count as an atom's unless the density has a maximum there.", "The values leave out spin–orbit coupling."], "values": {"mean_charges_e": {"Hf": 1.6, "Zr": 1.6, "Ni": -0.91, "Ir": -2.28}, "mean_basin_volumes_Å3": {"Hf": 13.5, "Zr": 13.2, "Ni": 16.1, "Ir": 25.0}}, "structure": {"cell": {"a": 6.471}, "sites": [["Hf", "4a", 0, 0, 0], ["Zr", "4b", 0.5, 0.5, 0.5], ["Ni", "4c", 0.25, 0.25, 0.25], ["Ir", "4d", 0.75, 0.75, 0.75]], "relaxed_in": "r²SCAN", "starting_structure": "a calculated one from the Alexandria database"}, "ground_state": {"method": "r²SCAN", "program": "our DFT code", "energy_above_hull_meV_per_atom": 82, "magnetic_order": "none"}, "run_times": {"this_property": ["Our DFT code, r²SCAN single point with Bader charges (4 atoms, 15×15×15 k-mesh): 18 s on 4 vCPUs (AMD EPYC)."]}}